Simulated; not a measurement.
{"formula": "Ca2Mn(BO3)2", "space_group": "P-1", "property": "relaxed structure and formation energy", "method": {"name": "r²SCAN+U (U = 1.7 eV on Mn)", "program": "dft", "known_error": "On oxides and halides with a U in our tests, it missed measured formation enthalpies by 0.03 eV per atom and volumes by 1% on average. Its competing phases and elements may have used any of our builds. Put on one zero, their energies agreed within 0.13 meV per atom in nine of ten, but about one magnetic run in fifty ended in another state."}, "notes": ["A learned potential took the relaxation's first steps, and DFT finished it. No distortion of lower symmetry was looked for, except any that an order of spins or orbitals brings, so the crystal may be unstable against one.", "The hull is built from a list of measured and predicted phases of these elements, in the same method. Most of those were relaxed by a learned potential and then loosely by DFT, which in a few left the potential's cell as it was.", "The energies of the metals with a U, and of O₂, F₂ and Cl₂, each have a shift that is fitted to measured formation enthalpies.", "A label such as O1 counts that element's sites, in the structure's order.", "The formation energy is relative to fcc Ca, Mn's fitted energy, α-rhombohedral B and O₂'s fitted energy.", "Our list of phases has no other structure of this formula, so none was compared.", "Its gap is called direct or indirect in the zone of the magnetic cell, which is twice as large as the crystal's primitive cell and folds its bands.", "In our tests on oxides of divalent Mn or Ni, the gap in r²SCAN with a U was mostly too narrow, by up to 1.8 eV.", "r²SCAN+U can choose the wrong magnetic order, or give one to a crystal that really has none."], "structure": {"cell": {"a": 5.049, "b": 5.107, "c": 6.015, "alpha": 113.35, "beta": 91.77, "gamma": 119.53}, "sites": [["Ca", "2i", 0.2751, 0.4695, 0.6821], ["Mn", "1a", 0, 0, 0], ["B", "2i", 0.3394, 0.7912, 0.2468], ["O", "2i", 0.1923, 0.5134, 0.2931], ["O", "2i", 0.2209, 0.9966, 0.3086], ["O", "2i", 0.4241, 0.1557, 0.8671]], "relaxed_in": "r²SCAN+U (U = 1.7 eV on Mn)", "before_relaxation": {"source": "a calculated one from the Alexandria database", "space_group": "P-1", "cell": {"a": 5.091, "b": 5.167, "c": 6.071, "alpha": 113.13, "beta": 91.86, "gamma": 119.38}, "sites": [["Ca", "2i", 0.2737, 0.4657, 0.6819], ["Mn", "1a", 0, 0, 0], ["B", "2i", 0.3389, 0.7904, 0.2459], ["O", "2i", 0.1879, 0.5122, 0.2904], ["O", "2i", 0.2237, 0.9983, 0.3092], ["O", "2i", 0.4256, 0.1597, 0.8682]]}}, "values": {"formation_energy_eV_per_atom": -2.913, "energy_above_hull_meV_per_atom": 24, "band_gap_eV": 3.65, "gap_is_direct": false, "least_direct_gap_eV": 3.74, "density_g_per_cm3": 3.53, "volume_Å3_per_atom": 10.81, "magnetic_order": "antiferromagnetic", "kind_of_order_is_decided_in_this_method": true, "net_moment_μB_per_formula_unit": 0.0, "dimensions_of_bonding": 3, "is_polar": false, "nearest_neighbours_Å": {"B–O": 1.36, "Mn–O": 2.15, "Ca–O": 2.41}, "neighbours": {"Ca": "9 O at 2.41 to 2.89 Å", "Mn": "6 O (2 at 2.15, 2 at 2.16 and 2 at 2.19 Å) [MnO₆ octahedron, angles 79 to 101°]", "B": "3 O (1 at 1.36 and 2 at 1.39 Å)", "O1": "1 B at 1.39 Å, 1 Mn at 2.16 Å and 3 Ca (1 at 2.41, 1 at 2.48 and 1 at 2.64 Å)", "O2": "1 B at 1.39 Å, 1 Mn at 2.15 Å (B–O–Mn 116°) and 3 Ca (1 at 2.44, 1 at 2.49 and 1 at 2.64 Å)", "O3": "1 B at 1.36 Å, 1 Mn at 2.19 Å (B–O–Mn 172°) and 3 Ca (1 at 2.47, 1 at 2.63 and 1 at 2.89 Å)"}, "shortest_distances_of_other_pairs_Å": {"Ca–B": 2.84, "Ca–Mn": 3.18, "Ca–Ca": 3.19}, "lowest_mixture_of_other_formulas": [{"formula": "Ca3(BO3)2", "space_group": "R-3c", "share_of_atoms": 0.667, "formation_energy_eV_per_atom": -3.227, "structure_is_from": "the Materials Project"}, {"formula": "Mn3(BO3)2", "space_group": "Pnnm", "share_of_atoms": 0.333, "formation_energy_eV_per_atom": -2.359}], "energy_above_that_mixture_meV_per_atom": 24}, "notes_on_the_results": {"notes": ["Through its 9 O, Ca shares faces with 1 Ca and 1 Mn, edges with 4 Ca, 3 Mn and 3 B, and corners with 6 Ca and 3 B. Through its 6 O, Mn shares faces with 2 Ca, edges with 6 Ca, and corners with 6 B. Through its 3 O, B shares edges with 3 Ca, and corners with 3 Ca and 3 Mn.", "Occupations of the d shells' natural orbitals, out of 1 for each spin, with U = 1.7 eV on Mn: Mn, majority 1.00 × 3, 0.99 × 2 and minority 0.10, 0.08, 0.03 × 2, 0.02."]}, "run_times": {"relaxation_and_ground_state": ["The learned potential PET-OMat, first guess at the structure, which DFT may not use (11 atoms): 9 s on 4 vCPUs (AMD EPYC).", "r²SCAN+U single point, 5 runs (11 atoms, spin-polarised): from 9 s (80 k-points, light settings) to 27 s (100 k-points) on 4 vCPUs (AMD EPYC), summing to 67 s.", "r²SCAN+U single point, 10 runs (spin-polarised): from 5 s (22 atoms, 40 k-points, light settings) to 16 s (22 atoms, 168 k-points) on 16 vCPUs (AMD EPYC), summing to 83 s.", "r²SCAN+U relaxation (11 atoms, 100 k-points, spin-polarised, 8 steps): 19 s on 16 vCPUs (AMD EPYC).", "r²SCAN+U single point with band energies, 2 runs (22 atoms, 168 k-points, spin-polarised): 18 s (bands at 29 k-points) and 41 s (bands at 145 k-points) on 16 vCPUs (AMD EPYC).", "Together these used 48 vCPU-minutes."]}}